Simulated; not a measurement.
{"formula": "SrZnSi2", "space_group": "Cmcm", "property": "orbital make-up of the electronic states", "method": {"name": "r²SCAN, with Löwdin's projections of the states", "program": "our DFT code", "known_error": "In our tests on 61 crystals, our DFT code and VASP agreed within 0.05 eV on a centre and 1 point on a share nine times in ten, but another choice of orbitals often changes a share by 10 to 60% of itself, and typically moves a centre by 0.1 eV, or by 0.3 for an early metal's d and 0.7 for a metal's p."}, "notes": ["Our DFT code projects the states on free atoms' orbitals, made orthogonal by Löwdin's method, and our own script averages over energy, so counts and shares are approximate.", "A shell's centre is the mean energy of the middle 80% of its filled states, over all its element's atoms, and its marks are the means around their 10% and 90% points. Its count includes its share of the bonds, so a formally empty shell has one too.", "In our tests against measurement (in arXiv:1505.05245 and arXiv:2007.11150), r²SCAN put the d states of Zn and Cd 1.6 to 3.2 eV too high.", "Energies are from the Fermi level, and states are counted down to −17 eV. A shell may have gaps between its marks, so its centre is a mean and needn't be a level. Weight in a distant band can pull a mark far out, and the centre too.", "Densities of states are of both spins, and are converged to about 5%, except beside narrow peaks and in dips. Those at the Fermi level are averaged over about 0.1 eV, so beside a steep edge they take in its tail.", "The rest of the states lies in shells that aren't named, such as most elements' outer s, or in no orbital, as between the atoms. Most metals' empty p shells aren't projected on, so their neighbours' counts and shares take in part of that weight.", "The empty d shell of Sr is projected on for the shares, and not for the counts.", "The d shell of Sr is wide enough to take in part of the neighbours' states, so its weight at the Fermi level can be too high."], "values": {"filled_shells": {"Zn 3d": {"electrons_per_atom": 9.9, "centre_eV": -8.0, "lower_mark_eV": -8.4, "upper_mark_eV": -7.6}, "Si 3p": {"electrons_per_atom": 3.5, "centre_eV": -3.2, "lower_mark_eV": -7.5, "upper_mark_eV": -0.9}}, "states_at_the_fermi_level_per_eV_per_atom": 0.26, "mean_states_per_eV_per_atom_in_ranges_from_the_fermi_level": {"−1.5 to 0 eV": 0.3, "−0.3 to 0 eV": 0.25, "0 to 0.3 eV": 0.23, "0 to 1.5 eV": 0.32}, "shares_at_the_fermi_level_percent": {"Si 3p": 54, "Sr 4d": 24, "Zn 3d": 1, "the rest": 20}, "states_at_the_fermi_level_per_eV_per_atom_of_its_element": {"Sr 4d": 0.25, "Zn 3d": 0.012, "Si 3p": 0.28}}, "structure": {"cell": {"a": 4.567, "b": 17.519, "c": 4.114}, "sites": [["Sr", "4c", 0, 0.1029, 0.25], ["Zn", "4c", 0, 0.3258, 0.25], ["Si", "4c", 0, 0.4649, 0.25], ["Si", "4c", 0, 0.7527, 0.25]], "relaxed_in": "r²SCAN", "starting_structure": "a calculated one from the Alexandria database"}, "ground_state": {"method": "r²SCAN", "program": "our DFT code", "energy_above_hull_meV_per_atom": 69, "magnetic_order": "none"}, "notes_on_the_results": {"notes": ["Within 1.5 eV of the Fermi level the density of states, per eV and atom and averaged over about 0.1 eV, is highest (0.49) at +1.45 eV. Within 1.5 eV of the Fermi level it is lowest (0.22) at −0.35 eV."]}, "run_times": {"this_property": ["Our DFT code, r²SCAN single point with density of states, 2 runs (8 atoms, 576 k-points, 3,600-point k-mesh for the density of states): 26 to 27 s each on 16 vCPUs (AMD EPYC).", "Of these, the runs added for the analysis of the shells (methods run: r²SCAN) used 6.9 vCPU-minutes.", "Of these, the runs added for the analysis of the Fermi level (methods run: r²SCAN) used 7.2 vCPU-minutes.", "A calculation may also rest on runs that weren't added for it."]}}